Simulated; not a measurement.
{"step": "Ta(NH3)Cl4* → TaCl4* + NH3*", "face": "ε-TaN(10-11)", "about": "Part of a network of reactions for the thermal atomic layer deposition of TaN on itself. The slab was cut from the crystal at rev-vdW-DF2's lattice (a = 5.210, c = 2.913 Å), and is 9.2 Å thick, with its lowest 58% of atoms held and N outermost. In rev-vdW-DF2 it had the lowest surface energy of 12 endings with the film's own formula, of 4 low-index faces that aren't polar, each in its smallest cell. In rev-vdW-DF2's tests of this slab with Cl, CO and an adatom, a finer k-mesh than the energies' moved an energy of adsorption by up to 0.02 eV (0.7%), a wider cell (where the site was the same) by 0.006 eV (0.3%), and more held layers by 0.03 eV (1.1%), where the percentages are of those energies' mean size. Vibrations are taken on a rigid slab, so by the reduced mass the stretch of a bond to one of its N, other than H's, can be a quarter or more too low. The film is taken to be this form of the crystal, though it may grow in another, or be amorphous.", "method": "Plane-wave PAW DFT in our DFT code. rev-vdW-DF2 made the structures and vibrations, from starts that learned potentials proposed, and r²SCAN+rVV10, optB88-vdW and RPBE are single points on those structures. optB88-vdW is close kin to rev-vdW-DF2, so their agreement shows little, and RPBE has no dispersion, so it binds large fragments too weakly. A star marks what is adsorbed. Each fragment is alone in its cell on a clean face, where a film that grows is crowded and rough. Energies are electronic, with no zero-point energy unless they say so. The slab is Ta48N48, with its lowest 56 atoms held, in a cell of 1.12 nm² by 30 Å, with a dipole correction. Its k-mesh is 2×2 shifted for structures and 3×3 shifted for energies, which are extrapolated from a Gaussian smearing of 0.2 eV. Each energy had a search for lower electronic states. rev-vdW-DF2's also tested for a magnet, and the other methods have spin only where it found one. Wavenumbers are with the slab held still, so by the reduced mass the stretch of a bond to one of its atoms is too low, by up to about half where that atom is much the lighter. Reactants and products are each at their lowest found, and apart, from runs that aren't among those timed here. Atoms count as bonded within 1.22 times the sum of their covalent radii plus 0.1 Å, and hollows of different stacking aren't told apart.", "search": "The learned potential PET-MAD began 18 scans and 40 guesses with the bonds half made, and refined the lowest, which it also tried at 24 other places. Another learned potential climbed from 32 copies of the lowest tops. DFT tried 2 of the lowest paths, and a lower one may exist. Moves between sites and conformers are taken to be faster than the step. One calculator jumped between all these structures, which is the likely cause of any warning on its trajectory's energy.", "known_errors": ["Against 15 barriers of small molecules on Ru, Rh, Ir and NiAl, derived from measurements (three are those of functionals that match molecular beams, one of them RPBE), the mean absolute error was 0.41 eV (46% of the mean size) in rev-vdW-DF2, 0.50 (55%) in r²SCAN+rVV10, 0.35 (39%) in optB88-vdW and 0.16 (18%) in RPBE. On average rev-vdW-DF2 put the 7 from the gas 0.56 eV (77%) too low, the 5 splittings on the surface 0.29 eV (31%) too low and the 3 recombinations 0.28 eV (22%) too high. In rev-vdW-DF2, 29 differences between them of over 0.2 eV (0.87 on average) were 58% off, and 86% had the right sign. So rev-vdW-DF2 missed our pass mark (0.2 eV and 25%, with differences under 50% off and 85% right in sign). RPBE met it. Trends between faces are barely tested. No measured case had a halogen, a precursor or a large ligand, or was on Mo or a silicide.", "In all 26 whole reactions that were checked against tabulated enthalpies (of metal halides, carbonyls and RuO₄), all four methods put the way from the gaseous precursor to the film too far uphill, by a mean 1.6 to 1.9 eV a molecule (47% to 57% of the mean size). Their spread doesn't show this error, and how it's shared among the steps is unknown.", "A random 162 steps were searched again on PET-MAD alone, about three times as hard and from another seed. In rev-vdW-DF2 its top was over 0.1 eV lower (about 14% of a typical barrier) in 24, and that much higher in 11. Only 10 of the lower ones were converged saddles that lead to the products, and those were at most 0.5 eV lower.", "As a test of the program alone, VASP made r²SCAN+rVV10 single points on the same structures for 1099 steps of smaller fragments without spin. Its barriers differed from our DFT code's by a mean 0.004 eV (0.6% of their mean size), and by at most 0.03."], "outcome": "The top is a saddle that was converged on DFT's forces, with a negative curvature along its mode. DFT relaxations from its two sides gave the structures before and after it. Those could stop at 0.05 eV/Å, so either may be a shelf and no true minimum.", "top_above_the_reactants_eV": {"rev-vdW-DF2": 1.04, "r²SCAN+rVV10": 1.1, "optB88-vdW": 1.03, "RPBE": 0.88, "range": "0.22 eV, 22% of their mean size (0.07 eV without RPBE)"}, "reaction_energy_eV": {"rev-vdW-DF2": -0.87, "r²SCAN+rVV10": -0.95, "optB88-vdW": -0.84, "RPBE": -0.75, "range": "0.20 eV, 23% of their mean size (0.11 eV without RPBE)", "signs": "agree"}, "rates": {"about": "By transition-state theory, at kT/h over the highest in free energy of the top and the two sides, with no tunnelling, diffusion or count of equivalent paths. Where two fragments meet, a constant is per site, and is to be multiplied by both coverages. The adsorbate's atoms vibrate harmonically on a rigid slab, with imaginary modes and those under 50 cm⁻¹ raised to that, which understates the entropy of what is loosely bound.", "°C": [200, 300, 400], "forward": {"rev-vdW-DF2_zero_point_change_to_the_top_eV": -0.07, "rev-vdW-DF2_prefactor_over_the_top_at_300_°C_per_s": "1.9e+13", "log10_rate_constant_per_s": {"rev-vdW-DF2": [2.9, 4.7, 6.1], "r²SCAN+rVV10": [2.2, 4.2, 5.6], "optB88-vdW": [3.0, 4.8, 6.2], "RPBE": [4.6, 6.1, 7.3], "range": [2.4, 1.9, 1.7], "range_without_RPBE": [0.8, 0.6, 0.6]}}, "backward": {"rev-vdW-DF2_zero_point_change_to_the_top_eV": -0.05, "rev-vdW-DF2_prefactor_over_the_top_at_300_°C_per_s": "7.2e+12", "log10_rate_constant_per_s": {"rev-vdW-DF2": [-7.1, -3.5, -1.1], "r²SCAN+rVV10": [-8.6, -4.8, -2.2], "optB88-vdW": [-6.6, -3.1, -0.7], "RPBE": [-4.1, -1.1, 1.0], "range": [4.5, 3.7, 3.2], "range_without_RPBE": [2.0, 1.7, 1.5]}}}, "in_rev-vdW-DF2": {"apart": {"Ta(NH3)Cl4*": "Ta to 1 N and 4 Ta; Cl to 1 Ta (×3)", "TaCl4*": "Ta to 2 N and 4 Ta; Cl to 1 Ta (×2); Cl to 2 Ta", "NH3*": "N to 1 Ta"}, "along_the_path": {"before": {"eV_against_the_top_on_the_structures_mesh": -0.83, "parting_Ta1–N6_Å": 2.25, "bonded": "Ta to 1 N and 4 Ta; Cl to 1 Ta (×3)"}, "top": {"eV_against_the_top_on_the_structures_mesh": 0.0, "parting_Ta1–N6_Å": 3.24, "bonded": "Ta to 1 N and 4 Ta; Cl to 1 Ta (×3)"}, "after": {"eV_against_the_top_on_the_structures_mesh": -0.93, "parting_Ta1–N6_Å": 4.28, "bonded": "Ta to 1 N and 4 Ta; Cl to 1 Ta (×3); N to 1 Ta"}}, "at_the_top": {"bonds_to_the_slab_Å": {"Ta1–N(s)": [2.09], "Ta1–Ta(s)": [2.92, 2.98, 3.34, 3.54], "Cl2–Ta(s)": [2.46], "Cl4–Ta(s)": [2.55], "Cl5–Ta(s)": [2.44]}, "own_bonds_Å": {"Ta1–Cl2": 2.6, "Ta1–Cl3": 2.37, "Ta1–Cl4": 2.46, "Ta1–Cl5": 2.57, "N6–H7": 1.02, "N6–H8": 1.02, "N6–H9": 1.03}, "bader_charge_e": -0.65, "bader_charges_e": {"Ta1": 1.69, "Cl2": -0.62, "Cl3": -0.58, "Cl4": -0.57, "Cl5": -0.58, "N6": -1.05, "H7": 0.37, "H8": 0.37, "H9": 0.32}, "work_function_eV": {"clean": 4.28, "with_it": 4.79}, "d_band_centre_of_the_bonded_atoms_when_clean_eV": 0.9, "largest_move_of_a_slab_atom_Å": 0.23, "wavenumbers_cm-1": "160i 48 61 65 73 84 120 130 142 159 171 179 202 212 224 270 279 289 310 337 361 1079 1579 1603 3310 3425 3452", "structure_Å": "Ta1 0.00 0.00 1.47; Cl2 -0.54 2.50 1.96; Cl3 0.64 -0.08 3.76; Cl4 -2.43 0.02 1.83; Cl5 -0.61 -2.46 1.91; N6 2.64 1.72 2.22; H7 2.77 1.11 3.02; H8 2.04 2.49 2.53; H9 3.55 2.14 2.00; Ta(s) 0.86 0.45 -1.28; Ta(s) -2.51 0.36 -0.69; Ta(s) -0.41 -2.19 -0.52; Ta(s) -0.34 2.95 -0.45; N(s) 1.25 -1.05 0.17"}}, "run_times": ["a search for a fragment's poses with the learned potential PET-MAD (105 atoms): 951 s on 16 vCPUs (Intel Xeon).", "a search for a step's saddles with the learned potential PET-MAD (105 atoms): 1,710 s on 16 vCPUs (Intel Xeon).", "rev-vdW-DF2 search for a saddle and its ends in our DFT code, with the learned potential PET-MAD choosing the steps (105 atoms): 2,814 s on 16 vCPUs (Intel Xeon).", "rev-vdW-DF2 relaxation of a slab in our DFT code (96 atoms): 72 s on 16 vCPUs (AMD EPYC).", "rev-vdW-DF2 single point on a slab in our DFT code, with a search for lower electronic states, 3 runs (96 to 105 atoms): 60 to 814 s each on 16 vCPUs (AMD EPYC).", "r²SCAN+rVV10 single point on a slab in our DFT code, with a search for lower electronic states, 2 runs (96 to 105 atoms): 316 to 901 s each on 16 vCPUs (AMD EPYC, Intel Xeon).", "optB88-vdW single point on a slab in our DFT code, with a search for lower electronic states, 2 runs (96 to 105 atoms): 95 to 140 s each on 16 vCPUs (AMD EPYC, Intel Xeon).", "RPBE single point on a slab in our DFT code, with a search for lower electronic states, 2 runs (96 to 105 atoms): 107 to 118 s each on 16 vCPUs (AMD EPYC).", "searches for saddles and their ends with a learned potential, and not DFT (105 atoms): 65 s on one shared H100.", "rev-vdW-DF2 force constants of an adsorbate by finite differences in our DFT code, 2 runs (105 atoms): 949 to 1,595 s each on 16 vCPUs (Intel Xeon)."]}